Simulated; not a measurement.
{"formula": "Mn3Pd12Pt", "space_group": "P4/mmm", "property": "plasma frequency and Fermi velocity", "method": {"name": "r²SCAN", "program": "The DFT code and BoltzTraP2 26.3.1", "known_error": "In our tests on 28 metals, its plasma frequencies missed the measured ones by 13% in the median and were mostly too high, most of all in the magnets Fe and FeSn, at 1.7 and 2.6 times the measured."}, "notes": ["The sums over the Fermi surface are at 300 K, without spin–orbit coupling. The plasma frequency is Drude's, unscreened. All electrons are taken to have one mean free path λ, which isn't calculated. Correlations that make electrons heavier are left out.", "These are the figures of the magnetic order that is given, and can change much with that order.", "The remaining notes are on the crystal's structure and ground state.", "r²SCAN can give a metal moments that are too large, or that the real one lacks, and can choose the wrong order."], "caution": "Some of these results are doubtful; see the notes after them.", "structure": {"cell": {"a": 3.896, "c": 15.709}, "sites": [["Mn", "1a", 0, 0, 0], ["Mn", "2g", 0, 0, 0.2488], ["Pd", "1c", 0.5, 0.5, 0], ["Pd", "1d", 0.5, 0.5, 0.5], ["Pd", "2h", 0.5, 0.5, 0.2487], ["Pd", "4i", 0, 0.5, 0.1245], ["Pd", "4i", 0, 0.5, 0.3728], ["Pt", "1b", 0, 0, 0.5]], "relaxed_in": "r²SCAN", "starting_structure": "a calculated one from the Alexandria database"}, "values": {"plasma_frequency_eV": 5.05, "rms_fermi_velocity_1e5_m_per_s": 4.09, "resistivity_times_mean_free_path_1e-16_ohm_m2": 10.6, "lowest_plasma_frequency_eV": 4.69, "highest_plasma_frequency_eV": 5.23, "resistivity_times_mean_free_path_along_best_axis_1e-16_ohm_m2": 9.62, "resistivity_times_mean_free_path_along_worst_axis_1e-16_ohm_m2": 13.2, "spin_polarisation_of_current_percent": 42}, "ground_state": {"method": "r²SCAN", "program": "dft", "energy_above_hull_meV_per_atom": 21, "magnetic_order": "ferromagnetic"}, "notes_on_the_results": {"notes": ["The plasma frequency is 5.23 eV in the ab plane and 4.69 along c, with a root mean square of 5.05.", "The resistivity times λ is 9.62 × 10⁻¹⁶ Ω m² in the ab plane and 13.2 along c, with a harmonic mean of 10.6.", "The mean plasma frequency is 4.25 eV for the majority spin and 2.73 eV for the minority spin, which add in squares. In these sums the two spins have 0.23 and 0.64 states per eV and atom, with root-mean-square velocities of 6.74 and 2.57 × 10⁵ m/s. With one relaxation time, the current's spin polarisation is 42%, in favour of the majority spin.", "A check of the slopes at some points suggests that the interpolation makes the plasma frequency about 3% too low."]}, "run_times": {"this_property": ["r²SCAN single point with band energies, 83 runs (16 atoms, 1,152 k-points, spin-polarised): from 45 s (bands at 98 k-points) to 4.4 min (bands at 247 k-points) on 16 vCPUs, summing to 2.1 h.", "BoltzTraP2, band interpolation and Boltzmann transport, 5 runs (16 atoms): from 17 s (29 bands, 44 irreducible k-points) to 47 s (30 bands, 1,467 irreducible k-points) on 4 vCPUs (AMD EPYC), summing to 2.4 min.", "BoltzTraP2, band interpolation and Boltzmann transport, 2 runs (16 atoms, 30 bands): 90 s (3,900 irreducible k-points) and 9.5 min (10,584 irreducible k-points) on 32 vCPUs (Intel Xeon).", "Together these used 39 vCPU-hours."]}}